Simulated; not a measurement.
{"formula": "Nb3Ge", "space_group": "Pm-3n", "property": "sound speeds, the Debye temperature, and rough estimates of the thermal conductivity", "method": {"name": "Christoffel's equation for sound, starting from the crystal as relaxed in OFR2", "program": "VASP 6.6.1", "run_in": "OFR2", "by_quantity": ["Debye temperature, longitudinal speed of sound, transverse speed of sound: OFR2, from the elastic constants"], "in_general": "The elastic constants, from strained cells in the ground state's own method, give the speeds and the Debye temperature. Cahill's model gives the conductivity of a glass, and Slack's formula a rough one for the crystal, with no scattering calculated and the anharmonicity guessed from Poisson's ratio. In our test on 51 measured crystals, with r²SCAN's elastic constants, Slack's was typically off by a factor of 2.6, either way. The ground state's own program gives the stresses. Our own scripts fit the elastic constants to them, and apply the published formulas."}, "structure": {"cell": {"a": 5.127}, "sites": [["Nb", "6c", 0.25, 0, 0.5], ["Ge", "2a", 0, 0, 0]], "relaxed_in": "OFR2", "starting_structure": "a calculated one from the Materials Project"}, "values": {"longitudinal_sound_speed_of_a_polycrystal_in_km/s": 5.57, "shear_sound_speed_of_a_polycrystal_in_km/s": 2.66, "Debye_mean_of_the_sound_speeds_in_km/s": 2.99, "highest_sound_speed_in_any_direction_in_km/s": 5.59, "lowest_sound_speed_in_any_direction_in_km/s": 2.64, "acoustic_impedance_of_a_polycrystal_in_MRayl": 48.2, "Debye_temperature_from_the_elastic_constants_in_K": 347, "least_lattice_thermal_conductivity_at_300_K_by_Cahill's_model_in_W/(m_K)": 0.82, "lattice_thermal_conductivity_at_300_K_by_Slack's_formula_in_W/(m_K)": null}, "notes_on_the_results": {"notes": ["Sound, from the elastic constants by VASP's OFR2: in a polycrystal 5.57 km/s lengthwise and 2.66 in shear, from a bulk modulus of 187 GPa, a shear modulus of 61.2 GPa and a density of 8.66 g/cm³. Its acoustic impedance is 48.2 MRayl.", "The three waves' speeds in km/s are 5.59, 2.64 and 2.64 along a. Over all directions they range from 2.64 to 5.59.", "Debye temperature: 347 K, from a mean speed of 2.99 km/s, which is over the single crystal's directions and weights the slowest waves most.", "Cahill's model gives 0.82 W/(m K) at 300 K for the conductivity that its lattice would have as a glass, which is roughly the least that it could have.", "In OFR2 it is a metal, whose electrons carry and scatter heat, so Slack's estimate is left out."]}, "run_times": {"this_calculation": ["The learned potential PET-OMat, finite-difference Hessian to precondition DFT's relaxation, 2 runs (8 atoms): 10 to 11 s each on 4 vCPUs (AMD EPYC).", "VASP, OFR2 relaxation in a fixed cell for the elastic constants, 2 runs (8 atoms, 13×13×13 k-mesh): 38 min (6 steps) and 61 min (9 steps) on 32 vCPUs (AMD EPYC).", "Together these used 53 vCPU-hours."]}}